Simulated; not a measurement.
{"formula": "CuIn5S8", "space_group": "F-43m", "property": "second-order optical susceptibility", "method": {"name": "r²SCAN perturbation theory to third order, for the electrons at low frequency with the ions held", "program": "The DFT code, with our own scripts for the figures over directions", "known_error": "The error of these figures isn't known, since our tests against measurement counted no such run."}, "notes": ["The response has local fields but no excitons, and keeps r²SCAN's own gap, which is about 0.4 eV on its k-mesh, though a mesh can miss the band edges.", "Copper's filled 3d levels lie too high in r²SCAN, which often makes the gap far too narrow, so the electrons' response may be several times too large.", "A direction in square brackets is a lattice vector's.", "The remaining notes are on the crystal's structure and ground state.", "r²SCAN puts Cu's and Ag's filled d levels too high, so such a compound's gap is typically 0.6 to 1.1 eV too narrow, and can close."], "caution": "Some of these results are doubtful; see the notes after them.", "structure": {"cell": {"a": 10.729}, "sites": [["Cu", "4a", 0, 0, 0], ["In", "4c", 0.25, 0.25, 0.25], ["In", "16e", 0.6313, 0.6313, 0.6313], ["S", "16e", 0.3839, 0.3839, 0.3839], ["S", "16e", 0.8732, 0.8732, 0.8732]], "relaxed_in": "r²SCAN", "starting_structure": "a calculated one from the Materials Project"}, "values": {"powder_d_pm_per_V": null, "largest_d_with_pump_and_harmonic_polarised_alike_pm_per_V": null}, "ground_state": {"method": "r²SCAN", "program": "dft", "energy_above_hull_meV_per_atom": 0, "magnetic_order": "none"}, "notes_on_the_results": {"notes": ["This run failed a check, so its figures are only in these notes, as calculated, and aren't given as values. In r²SCAN the least direct gap is only 0.48 eV, under our limit of 0.7 eV, below which a response of third order depends strongly on the gap, and may not be converged.", "d = χ⁽²⁾/2 in pm/V, with x, y and z along a, b and c: d₁₄ = +9.75, and symmetry gives the rest.", "Kurtz and Perry's root mean square over orientations, as for a powder, is 8.24 pm/V. With the pump and its harmonic polarised alike, d reaches 11.3 pm/V, along [111].", "The electrons' refractive index at low frequency is 2.737. Miller's ratio, the powder's d over the cube of the mean susceptibility of 6.49, is 0.030 pm/V. The run bounds its own numerical error at 0.04 pm/V in an entry of d.", "The remaining notes are on the crystal's structure and ground state.", "Learned potentials relaxed some other structures of this formula and put them higher, and DFT didn't calculate them, so one may still be lower."]}, "run_times": {"this_property": ["r²SCAN DFPT Raman tensors and χ⁽²⁾ with their ground state (14 atoms, 3×3×3 k-mesh, 6×6×6 k-mesh for the density and further k-points of its own for the field's response): 7.3 min on 16 vCPUs (Intel Xeon)."]}}